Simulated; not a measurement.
{"material": "amorphous Hf₈₂Lu₁₈ oxynitride with 50% N", "nominal_atomic_percent": {"Hf": 32.44, "Lu": 7.12, "N": 30.22, "O": 30.22}, "how_its_cells_were_made": "The learned potential PET-MAD-S 1.6 cooled 6 melts of about 98 atoms (starting temperature 4400 to 4500 K) at 96 to 99 K/ps, with its pressure corrected to DFT's, to 45% of their starting temperature, and then to 300 K in a few ps. VASP, in r²SCAN+rVV10 without spin, then relaxed each glass's atoms and volume at 0 K. Springs kept the hot anions from pairing. So fast a quench leaves more disorder than a real glass has, and the composition may really crystallise or unmix.", "cells": 6, "density": {"method": "The volume that VASP's r²SCAN+rVV10 gave after the learned potential's quench.", "known_error": "It was 4% from the measured density (root mean square) in 45 oxide glasses and dense films.", "g_per_cm3": 10.0}, "thermal_conductivity": {"method": "Calculated by the harmonic theory of Allen and Feldman, in r²SCAN+rVV10 without spin, by our plane-wave PAW DFT code. That relaxed each cell's atoms again at its volume, to 0.003 eV/Å, and found its force constants by perturbation theory, at 500 eV and Γ. They were interpolated to 4×4×4 wavevectors, with the long-ranged forces of the Born charges. A mode's diffusivity sums its couplings to the others by the heat flux, and we gave that sum's delta function a Gaussian's standard deviation of 1.1 meV, which is four spacings of the lower half of the modes. The modes have Bose–Einstein statistics, and the structure is frozen at every temperature. Anharmonicity, the long free paths of sound waves, any electrons' heat and a film's interfaces are left out.", "known_error": "It usually reads low, and it failed its check on films. For about 55 bulk oxide glasses at room temperature, it gave a median 0.8 of the measured value, and 0.65 to 1.1 for eight in ten. About a quarter of those were measured as diffusivities, which we multiplied by our own heat capacities. For 19 oxide and nitride films the median was 0.8 too, but that range was 0.5 to 1.6, and it predicted the changes between one laboratory's films no better than assuming none. In–Zn and In–Ga–Zn oxides read 0.45 to 0.75, and no oxide of Hf or Zr could be checked. Other temperatures are nearly unchecked, and the cold values can be much lower still, as Si₃N₄'s was at 100 K.", "numerical_tests": "In tests on three to fourteen oxide cells each, other k-points, a higher cutoff or HSE06 moved the value at 300 K by under 2%. Twice the atoms moved Al₂O₃'s by 2%, and SiO₂'s by −1 ± 8%. VASP's force constants, with our own sum, agreed within 3% in two cells.", "cautions": ["Some of these results are doubtful; see the notes after them."], "at_300_k_w_per_m_k": 0.789, "its_standard_error_over_the_cells": 0.02, "by_cell_at_300_k_w_per_m_k": {"1": 0.758, "2": 0.841, "3": 0.774, "4": 0.857, "5": 0.78, "6": 0.726}, "thermal_diffusivity_at_300_k_mm2_per_s": 0.328, "by_temperature_w_per_m_k": {"100 K": 0.413, "150 K": 0.549, "200 K": 0.655, "250 K": 0.733, "300 K": 0.789, "400 K": 0.861, "500 K": 0.9, "600 K": 0.924}, "notes_on_the_results": {"cautions": ["In cell 2, the Bragg reflections are near or over our limit for a glass, so there may be some crystalline order."]}}, "minimum_thermal_conductivity": {"method": "Cahill and Pohl's formula, for comparison, with the speeds of sound from Voigt's averages of VASP's r²SCAN+rVV10 elastic constants. For those a learned potential proposed how the ions follow a strain.", "known_error": "For about 75 oxides and nitrides, the value at 300 K was a median 1.0 times the measured one, and 0.7 to 1.6 for eight in ten. Such cells' Young's moduli average about a fifth under the measured ones, so the speeds are probably a tenth low.", "longitudinal_and_transverse_speeds_km_per_s": [4.78, 2.48], "at_300_k_w_per_m_k": 0.88, "at_high_temperature_w_per_m_k": 0.97}, "thermodynamics": {"method": "Our harmonic sums over the same r²SCAN+rVV10 modes of our DFT code, at constant volume.", "known_error": "They weren't checked against measurements. They leave out anharmonicity, expansion, the glass transition and the configurational entropy.", "heat_capacity_j_per_g_k": {"100 K": 0.109, "150 K": 0.155, "200 K": 0.192, "250 K": 0.22, "300 K": 0.24, "400 K": 0.266, "500 K": 0.281, "600 K": 0.29}, "vibrational_entropy_at_300_k_j_per_k_and_mole_of_atoms": 21.6, "zero_point_energy_mev_per_atom": 65.7}, "vibrations": {"method": "Our sums over the same harmonic r²SCAN+rVV10 modes and Allen–Feldman diffusivities of our DFT code, with the cells pooled. A participation ratio is 1 where all atoms share a mode's energy equally.", "known_error": "They weren't checked against measurements. In four cells of various glasses, VASP's wavenumbers agreed within about 5 cm⁻¹ (root mean square). So small a cell describes the lowest band poorly, and overstates a localised mode's participation ratio.", "columns": ["per cent of the modes", "their mean diffusivity in mm²/s", "per cent of the conductivity at 300 K", "their mean participation ratio at Γ", "per cent of the infrared intensity at Γ, by the Born charges of every cell"], "by_wavenumber_per_cm": {"0 to 50": [2.3, 0.77, 7.1, 0.18, 0.3], "50 to 100": [9.8, 0.442, 17.0, 0.25, 0.9], "100 to 150": [12.7, 0.372, 18.2, 0.27, 1.4], "150 to 200": [9.9, 0.327, 12.2, 0.29, 2.2], "200 to 250": [7.1, 0.19, 4.9, 0.28, 3.8], "250 to 300": [4.8, 0.193, 3.2, 0.22, 12.4], "300 to 350": [5.4, 0.283, 5.0, 0.25, 16.6], "350 to 400": [6.0, 0.316, 5.8, 0.26, 12.5], "400 to 450": [6.4, 0.326, 6.0, 0.28, 13.9], "450 to 500": [6.6, 0.321, 5.6, 0.29, 11.0], "500 to 550": [7.0, 0.294, 5.0, 0.28, 8.7], "550 to 600": [5.9, 0.286, 3.7, 0.28, 5.8], "600 to 650": [4.2, 0.282, 2.4, 0.24, 3.9], "650 to 700": [3.7, 0.285, 1.9, 0.24, 2.3], "700 to 750": [3.6, 0.222, 1.3, 0.19, 1.9], "750 to 800": [2.8, 0.161, 0.6, 0.12, 1.6], "800 to 850": [1.4, 0.061, 0.1, 0.07, 0.7], "850 to 900": [0.4, 0.026, 0.0, 0.03, 0.2]}}, "dielectric_response": {"method": "Perturbation theory in r²SCAN+rVV10 by our DFT code, on a shifted 2×2×2 mesh, with the ions' part from the harmonic modes at Γ. One soft mode can dominate that part in a cell, so these are medians over every cell.", "known_error": "These weren't themselves checked against measurements. In 356 oxide cells both constants were a median 2% above those of a method in VASP, whose static constant erred by about 25% against measured oxides. That one was 1.6 to 1.8 times too high for five of nine films with much La or Zr, and only 0.4 to 0.6 of the four highest measured constants, those of Nb₂O₅, SrTa₂O₆, LaLuO₃ and a bismuth borate.", "electronic_dielectric_constant": 5.95, "static_dielectric_constant": 27.9, "mean_born_charges_e": {"Hf": 4.81, "Lu": 3.78, "N": -3.33, "O": -2.72}}, "run_times": ["r²SCAN+rVV10 relaxation, perturbation theory with a field and Allen–Feldman sums in our DFT code, 6 runs (96 to 104 atoms): 883 to 1,098 s each on 16 vCPUs (AMD EPYC)."]}